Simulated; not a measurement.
{"formula": "Tl2PbCuF6", "space_group": "P-1", "property": "orbital make-up of the electronic states", "method": {"name": "r²SCAN+U (U = 3 eV on Cu), with Löwdin's projections of the states", "program": "our DFT code", "known_error": "In our tests on eleven compounds of Cr to Ni, VASP's U, which acts on other orbitals than our DFT code's, gave the d states 1 to 9 points more of the valence edge, in one made the lowest empty state another band's, and moved the d states' centre up by up to 0.4 eV and the anion's p down by up to 0.6 in the five where those were compared, while another choice of orbitals often changes a share by 10 to 60% of itself."}, "notes": ["Our DFT code projects the states on free atoms' orbitals, made orthogonal by Löwdin's method, and our own script averages over energy, so counts and shares are approximate.", "A shell's centre is the mean energy of the middle 80% of its filled states, over all its element's atoms, and its marks are the means around their 10% and 90% points. Its count includes its share of the bonds, so a formally empty shell has one too.", "What a shell has below the lowest energy that is counted, as in the 2s bands of N, O and F, is left out, so its count can be short.", "Energies are from the valence-band top, and states are counted down to −12 eV, or −17 for Tl 6s and Pb 6s. A shell may have gaps between its marks, so its centre is a mean and needn't be a level. Weight in a distant band can pull a mark far out, and the centre too.", "The U lowers the filled states of the shell that it acts on and raises the empty ones, so these figures depend on its size.", "The shares of the highest filled and the lowest empty state are means over any states that are degenerate with them. Those within 0.3 eV can differ, since a flatter band nearby can outweigh that state.", "The rest of the states lies in shells that aren't named, such as most elements' outer s, or in no orbital, as between the atoms. Most metals' empty p shells aren't projected on, so their neighbours' counts and shares take in part of that weight.", "These states are calculated without spin–orbit coupling, which would split Pb 6p and Tl 6p.", "The remaining notes are on the crystal's structure and ground state.", "In our tests on five chlorides and bromides, the gap in r²SCAN with a U was up to 1.5 eV too narrow. We have tested no fluoride, whose gap may be several eV too narrow.", "r²SCAN+U can choose the wrong magnetic order, or give one to a crystal that really has none.", "Where Cu is beyond divalent, the gap and the moments can be false: r²SCAN with a U gave both to LaCuO₃, whose films are paramagnetic metals (Wang et al., arXiv:2504.07369, 2025)."], "caution": "The crystal's structure or ground state is in some doubt; see the notes after the results.", "values": {"filled_shells": {"Tl 6s": {"electrons_per_atom": 1.9, "centre_eV": -2.63, "lower_mark_eV": -5.0, "upper_mark_eV": -0.8}, "Tl 6p": {"electrons_per_atom": 0.5, "centre_eV": -3.32, "lower_mark_eV": -5.6, "upper_mark_eV": -1.4}, "Pb 6s": {"electrons_per_atom": 1.8, "centre_eV": -5.03, "lower_mark_eV": -7.3, "upper_mark_eV": -0.5}, "Pb 6p": {"electrons_per_atom": 0.7, "centre_eV": -4.08, "lower_mark_eV": -5.5, "upper_mark_eV": -2.0}, "Cu 3d": {"electrons_per_atom": 9.1, "centre_eV": -3.21, "lower_mark_eV": -5.5, "upper_mark_eV": -1.3}, "F 2p": {"electrons_per_atom": 5.6, "centre_eV": -3.16, "lower_mark_eV": -5.1, "upper_mark_eV": -1.5}}, "shares_within_0.3_eV_of_the_valence_band_top_percent": {"F 2p": 53, "Cu 3d": 25, "Pb 6s": 18, "Tl 6s": 1, "Tl 6p": 1, "the rest": 2}, "shares_within_0.3_eV_of_the_conduction_band_bottom_percent": {"Cu 3d": 75, "F 2p": 16, "Pb 6p": 4, "Pb 6s": 1, "Tl 6p": 1, "the rest": 3}, "shares_of_the_highest_filled_state_percent": {"F 2p": 55, "Cu 3d": 25, "Pb 6s": 17, "Tl 6p": 1, "the rest": 2}, "shares_of_the_lowest_empty_state_percent": {"Cu 3d": 77, "F 2p": 15, "Pb 6p": 4, "Tl 6p": 1, "the rest": 3}}, "structure": {"cell": {"a": 6.075, "b": 6.038, "c": 6.159, "alpha": 116.2, "beta": 118.52, "gamma": 90.16}, "sites": [["Tl", "2i", 0.2595, 0.7321, 0.5024], ["Pb", "1a", 0, 0, 0], ["Cu", "1e", 0.5, 0.5, 0], ["F", "2i", 0.2202, 0.6598, 0.9742], ["F", "2i", 0.3028, 0.2949, 0.5079], ["F", "2i", 0.3234, 0.2222, 0.9831]], "relaxed_in": "r²SCAN+U (U = 3 eV on Cu)", "starting_structure": "a calculated one from the Alexandria database"}, "ground_state": {"method": "r²SCAN+U", "program": "our DFT code", "energy_above_hull_meV_per_atom": 45, "magnetic_order": "antiferromagnetic"}, "notes_on_the_results": {"notes": ["The remaining notes are on the crystal's structure and ground state.", "The electrons with a U may settle in several states, and this is the lowest that a search found in this cell."]}, "run_times": {"this_property": ["Our DFT code, r²SCAN+U single point with density of states (20 atoms, 75 k-points, 660-point k-mesh for the density of states, spin-polarised): 3.6 min on 16 vCPUs (Intel Xeon)."]}}